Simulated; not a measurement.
{"formula": "PtVSe4", "space_group": "Cm", "property": "magnetic ordering temperature, exchange couplings and magnons", "method": {"name": "r²SCAN+rVV10 fit to collinear orders' energies, with a classical Monte Carlo", "program": "The DFT code and UppASD 6.0.2", "known_error": "On insulators in our tests, it came within a quarter of the measured ordering temperature for 8 of 17, and was mostly too high."}, "notes": ["The couplings are from the energies of collinear orders, with the relaxed crystal held. 16 runs were made, in cells of up to 24 atoms. The k-meshes have 40 to 81 points.", "The Curie–Weiss temperature is much rougher than an ordering temperature, and can have the wrong sign where couplings compete.", "A coupling's neighbours are the number of such pairs that an atom of its first site has, on average.", "With the same couplings, quantum spins S would have mean-field and Curie–Weiss temperatures (S + 1)/S times as large as these classical ones.", "The values leave out spin–orbit coupling.", "The remaining notes are on the crystal's structure and ground state.", "Without a U, the gap in r²SCAN+rVV10 of a compound with moments on an open d shell can be several times too narrow.", "r²SCAN+rVV10 can choose the wrong magnetic order, or give one to a crystal that really has none."], "caution": "Some of these results are doubtful; see the notes after them.", "structure": {"cell": {"a": 12.399, "b": 3.594, "c": 5.891, "beta": 100.22}, "sites": [["Pt", "2a", 0, 0, 0], ["V", "2a", 0.4957, 0, 0.5766], ["Se", "2a", 0.1052, 0, 0.4051], ["Se", "2a", 0.3929, 0, 0.1501], ["Se", "2a", 0.6331, 0, 0.9112], ["Se", "2a", 0.8625, 0, 0.6248]], "relaxed_in": "r²SCAN+rVV10", "starting_structure": "a calculated one from the Alexandria database"}, "values": {"curie_temperature_K": 100, "mean_field_temperature_K": 258, "curie_weiss_temperature_K": 258, "model_keeps_the_order": true, "magnon_bandwidth_meV": 259, "spin_wave_stiffness_meV_Å2": 210, "exchange_stiffness_pJ_per_m": 0.65, "mean_spins_with_what_they_induce_μB": {"V": 1.0}, "chief_couplings": [{"pair": "V–V", "distance_Å": 3.59, "neighbours": 2, "J_meV": 30.3}, {"pair": "V–V", "distance_Å": 5.89, "neighbours": 2, "J_meV": 1.1}, {"pair": "V–V", "distance_Å": 6.45, "neighbours": 4, "J_meV": 1.0}]}, "ground_state": {"method": "r²SCAN+rVV10", "program": "dft", "energy_above_hull_meV_per_atom": 49, "magnetic_order": "ferromagnetic"}, "notes_on_the_results": {"notes": ["They are fitted to E = −Σ J e·e over pairs of unit vectors, so a positive J favours parallel spins. There are 5 couplings, out to 7.2 Å, which take in those of longer bonds. Of the couplings, 2 are too small to tell from none, and taken as none. The fit misses the energies by 1.2 meV per spin, where those energies span 66 meV per spin. So large a misfit could hide weak couplings that matter, so the results are rough.", "All of one atom's couplings add up to: V +66.8 meV.", "In the model this order is stable against every small turn, so no spiral, canting or other order lies lower.", "The magnons are from linear spin-wave theory without anisotropy. Their stiffness is the geometric mean of three principal values that run from 74 to 790 meV Å²."]}, "run_times": {"this_property": ["r²SCAN+rVV10 single point, 16 runs (spin-polarised): from 12 s (12 atoms, 80 k-points) to 54 s (24 atoms, 48 k-points) on 16 vCPUs, summing to 7.0 min.", "UppASD, classical Heisenberg Monte Carlo temperature scan with the model's ground state and spin waves (1 spin and 4 couplings per cell, supercells of some thousands of spins): 20 s on 16 vCPUs (AMD EPYC).", "Together these used 1.9 vCPU-hours."]}}